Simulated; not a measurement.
{"formula": "Li2Sn(OH)6·2H2O", "space_group": "P2_1/c", "property": "phonon spectrum", "method": {"name": "harmonic phonons by finite displacements in r²SCAN+rVV10", "program": "The DFT code for the forces and phonopy 4.13 for the interpolation, with our own scripts for the force constants and sums", "known_error": "In our tests of r²SCAN on insulators without moments, the highest optical frequency at Γ, without any longitudinal shift, was typically 1.3% from the measured one (91 crystals) and the entropy at 298 K 1.2% (62), with nine in ten within about 6 and 4%, but one soft polar mode was 30% too low."}, "notes": ["The force constants are from frozen waves at 8 distinct wavevectors, on a superlattice that is at least 11 Å across.", "The LO–TO splitting is from Born charges and ε∞ found by perturbation theory with r²SCAN.", "The optical frequencies at Γ are without the shift of the longitudinal modes.", "The sums over the modes are given whether or not the crystal survives to each temperature, and leave out anharmonicity and thermal expansion.", "An instability between the calculated wavevectors could be missed, as could a weak one to a uniform strain.", "The Debye temperature is that of a Debye spectrum with the same mean frequency, and can lie far from the usual one, which rests on the sound waves.", "The dispersion's lines are in the reciprocal axes of the conventional cell, and run from Γ up to the wave that doubles the primitive cell. A point with * is interpolated, which is least sure for the lowest branches, and can make a real mode imaginary. At ζ = 0 the longitudinal modes have their shift for that direction. Only the lowest and the highest modes are listed, and … stands for the rest.", "Wavevectors q are in the reciprocal axes of the conventional cell.", "The values leave out spin–orbit coupling.", "The remaining notes are on the crystal's structure and ground state.", "The gap in r²SCAN+rVV10 is typically 20 to 30% too narrow, by our tests."], "caution": "Some of these results are doubtful; see the notes after them.", "structure": {"cell": {"a": 6.043, "b": 10.284, "c": 5.957, "beta": 117.98}, "sites": [["Li", "4e", 0.3274, 0.0665, 0.655], ["Sn", "2a", 0, 0, 0], ["O", "4e", 0.0896, 0.1165, 0.7721], ["O", "4e", 0.2111, 0.1202, 0.3074], ["O", "4e", 0.3261, 0.6057, 0.6051], ["O", "4e", 0.3497, 0.6281, 0.1792], ["H", "4e", 0.0646, 0.6227, 0.8894], ["H", "4e", 0.1507, 0.2103, 0.2885], ["H", "4e", 0.3014, 0.6972, 0.6328], ["H", "4e", 0.3594, 0.6242, 0.3515], ["H", "4e", 0.477, 0.1314, 0.3036]], "relaxed_in": "r²SCAN+rVV10", "starting_structure": "a measured one from the Crystallography Open Database"}, "values": {"has_imaginary_modes": false, "highest_frequency_cm-1": 3546, "optical_frequencies_at_gamma_cm-1": [38, 51, 112, 124, 136, 142, 156, 167, 178, 179, 193, 196, 197, 200, 215, 219, 220, 225, 231, 234, 243, 252, 256, 261, 266, 276, 277, 301, 302, 321, 330, 331, 335, 338, 342, 358, 363, 368, 381, 422, 425, 425, 435, 441, 449, 456, 458, 471, 475, 482, 491, 493, 494, 496, 500, 504, 509, 519, 522, 525, 547, 549, 570, 668, 683, 722, 733, 754, 757, 757, 760, 782, 792, 809, 810, 834, 854, 862, 882, 941, 961, 972, 978, 1006, 1018, 1042, 1046, 1057, 1078, 1078, 1099, 1102, 1106, 1160, 1165, 1197, 1198, 1202, 1219, 1603, 1606, 1611, 1616, 2946, 2952, 2953, 2959, 2985, 2993, 3025, 3040, 3368, 3377, 3379, 3397, 3454, 3460, 3463, 3500, 3518, 3522, 3523, 3544], "highest_longitudinal_frequency_at_gamma_cm-1": 3546, "frequencies_at_zone_boundary_cm-1": {"q = (0, 1/2, 0)": [27, 27, 35, 35, 82, 82, 137, 137, 153, 153, 174, 174, 179, 179, 192, 192, 204, 204, 219, 219, 231, 231, 244, 244, 250, 250, 265, 265, 277, 277, 312, 312, 319, 319, 335, 335, 342, 342, 361, 361, 376, 376, 423, 423, 430, 430, 452, 452, 463, 463, 473, 473, 491, 491, 497, 497, 497, 497, 509, 509, 521, 521, 547, 547, 564, 564, 675, 675, 734, 734, 757, 757, 759, 759, 788, 788, 810, 810, 844, 844, 876, 876, 951, 951, 979, 979, 1013, 1013, 1047, 1047, 1067, 1067, 1100, 1100, 1106, 1106, 1162, 1162, 1200, 1200, 1209, 1209, 1604, 1604, 1614, 1614, 2948, 2948, 2957, 2957, 2989, 2989, 3034, 3034, 3373, 3373, 3399, 3399, 3457, 3457, 3502, 3502, 3521, 3521, 3545, 3545], "q = (1/2, 0, 0)": [65, 81, 89, 96, 114, 122, 126, 127, 137, 149, 160, 163, 170, 173, 178, 186, 194, 206, 213, 217, 221, 240, 244, 249, 254, 261, 266, 284, 285, 288, 296, 301, 316, 329, 332, 335, 340, 341, 358, 367, 372, 375, 417, 424, 425, 430, 448, 452, 463, 464, 469, 470, 471, 479, 487, 490, 496, 506, 513, 524, 528, 530, 534, 540, 573, 580, 673, 675, 736, 737, 743, 767, 770, 774, 784, 787, 795, 808, 832, 852, 872, 877, 949, 956, 967, 987, 1035, 1035, 1041, 1046, 1057, 1071, 1101, 1110, 1126, 1144, 1145, 1145, 1167, 1173, 1198, 1205, 1598, 1601, 1606, 1607, 2956, 2966, 2979, 2985, 2993, 3023, 3039, 3054, 3368, 3379, 3380, 3394, 3456, 3461, 3462, 3489, 3518, 3527, 3528, 3536], "q = (0, 0, 1/2)": [72, 72, 86, 86, 121, 121, 128, 128, 147, 147, 164, 164, 166, 166, 184, 184, 199, 199, 210, 210, 220, 220, 256, 256, 266, 266, 272, 272, 292, 292, 300, 300, 325, 325, 342, 342, 347, 347, 353, 353, 369, 369, 419, 419, 435, 435, 442, 442, 458, 458, 474, 474, 484, 484, 487, 487, 498, 498, 515, 515, 516, 516, 545, 545, 572, 572, 698, 698, 721, 721, 763, 763, 771, 771, 794, 794, 797, 797, 850, 850, 875, 875, 958, 958, 974, 974, 1030, 1030, 1038, 1038, 1074, 1074, 1084, 1084, 1134, 1134, 1153, 1153, 1183, 1183, 1190, 1190, 1601, 1601, 1603, 1603, 2950, 2950, 2956, 2956, 3028, 3028, 3046, 3046, 3373, 3373, 3387, 3387, 3460, 3460, 3471, 3471, 3521, 3521, 3541, 3541], "q = (1/2, 0, 1/2)": [72, 72, 87, 87, 119, 119, 132, 132, 138, 138, 168, 168, 176, 176, 202, 202, 206, 206, 209, 209, 232, 232, 248, 248, 254, 254, 267, 267, 287, 287, 306, 306, 324, 324, 333, 333, 342, 342, 363, 363, 375, 375, 426, 426, 431, 431, 446, 446, 454, 454, 474, 474, 486, 486, 498, 498, 503, 503, 512, 512, 524, 524, 534, 534, 572, 572, 700, 700, 724, 724, 755, 755, 762, 762, 788, 788, 804, 804, 858, 858, 864, 864, 968, 968, 971, 971, 1036, 1036, 1043, 1043, 1084, 1084, 1097, 1097, 1121, 1121, 1130, 1130, 1191, 1191, 1191, 1191, 1604, 1604, 1607, 1607, 2962, 2962, 2972, 2972, 3024, 3024, 3073, 3073, 3373, 3373, 3387, 3387, 3458, 3458, 3475, 3475, 3520, 3520, 3524, 3524], "q = (1/2, 1/2, 1/2)": [75, 75, 93, 93, 123, 123, 130, 130, 153, 153, 156, 156, 172, 172, 196, 196, 207, 207, 207, 207, 233, 233, 246, 246, 248, 248, 268, 268, 298, 298, 310, 310, 316, 316, 334, 334, 340, 340, 364, 364, 377, 377, 426, 426, 428, 428, 452, 452, 455, 455, 473, 473, 485, 485, 494, 494, 502, 502, 511, 511, 526, 526, 536, 536, 571, 571, 698, 698, 727, 727, 757, 757, 760, 760, 795, 795, 797, 797, 852, 852, 868, 868, 966, 966, 973, 973, 1040, 1040, 1041, 1041, 1090, 1090, 1093, 1093, 1123, 1123, 1128, 1128, 1186, 1186, 1196, 1196, 1604, 1604, 1607, 1607, 2963, 2963, 2971, 2971, 3031, 3031, 3060, 3060, 3380, 3380, 3383, 3383, 3463, 3463, 3472, 3472, 3519, 3519, 3525, 3525], "q = (0, 1/2, 1/2)": [77, 77, 92, 92, 119, 119, 122, 122, 162, 162, 163, 163, 167, 167, 178, 178, 187, 187, 202, 202, 229, 229, 251, 251, 263, 263, 279, 279, 289, 289, 309, 309, 323, 323, 342, 342, 350, 350, 350, 350, 367, 367, 419, 419, 436, 436, 443, 443, 463, 463, 466, 466, 479, 479, 486, 486, 503, 503, 513, 513, 518, 518, 547, 547, 571, 571, 700, 700, 714, 714, 764, 764, 773, 773, 794, 794, 796, 796, 855, 855, 871, 871, 962, 962, 972, 972, 1031, 1031, 1035, 1035, 1077, 1077, 1082, 1082, 1138, 1138, 1148, 1148, 1185, 1185, 1189, 1189, 1601, 1601, 1603, 1603, 2951, 2951, 2955, 2955, 3031, 3031, 3041, 3041, 3381, 3381, 3383, 3383, 3462, 3462, 3468, 3468, 3522, 3522, 3540, 3540], "q = (1/2, 1/2, 0)": [82, 82, 87, 87, 124, 124, 128, 128, 150, 150, 160, 160, 170, 170, 176, 176, 190, 190, 211, 211, 236, 236, 245, 245, 266, 266, 273, 273, 291, 291, 298, 298, 314, 314, 335, 335, 344, 344, 362, 362, 375, 375, 420, 420, 426, 426, 448, 448, 465, 465, 472, 472, 474, 474, 492, 492, 498, 498, 517, 517, 530, 530, 537, 537, 576, 576, 676, 676, 736, 736, 752, 752, 772, 772, 791, 791, 799, 799, 839, 839, 877, 877, 953, 953, 978, 978, 1034, 1034, 1044, 1044, 1063, 1063, 1106, 1106, 1135, 1135, 1145, 1145, 1170, 1170, 1202, 1202, 1599, 1599, 1607, 1607, 2958, 2958, 2989, 2989, 3014, 3014, 3032, 3032, 3374, 3374, 3391, 3391, 3459, 3459, 3476, 3476, 3522, 3522, 3534, 3534]}, "dispersion_cm-1": {"(ζ, 0, 0)": {"ζ = 0": [0, 0, 0, 38, 51, 113, 124, 136, 142, 156, 167, 179, 179, 193, 196, 197, 202, "…", 3500, 3518, 3522, 3535, 3544], "ζ = 1/4*": [38, 52, 64, 85, 96, 105, 133, 134, 143, 157, 163, 165, 180, 180, 182, "…", 3496, 3519, 3521, 3532, 3539], "ζ = 1/2": [65, 81, 89, 96, 114, 122, 126, 127, 137, 149, 160, 163, 170, 173, 178, "…", 3489, 3518, 3527, 3528, 3536]}, "(0, ζ, 0)": {"ζ = 0": [0, 0, 0, 38, 52, 112, 124, 136, 142, 163, 167, 178, 179, 193, 196, 197, 200, "…", 3504, 3518, 3523, 3544, 3546], "ζ = 1/4*": [14, 19, 35, 45, 47, 105, 128, 141, 142, 163, 166, 178, 179, 189, 193, "…", 3504, 3519, 3522, 3544, 3546], "ζ = 1/2": [27, 27, 35, 35, 82, 82, 137, 137, 153, 153, 174, 174, 179, 179, 192, 192, 204, 204, 219, 219, 231, 231, 244, 244, 250, 250, 265, 265, 277, 277, "…", 3399, 3399, 3457, 3457, 3502, 3502, 3521, 3521, 3545, 3545]}, "(0, 0, ζ)": {"ζ = 0": [0, 0, 0, 38, 51, 112, 124, 136, 142, 156, 167, 179, 181, 193, 196, 197, 207, "…", 3500, 3518, 3522, 3541, 3544], "ζ = 1/4*": [33, 53, 67, 86, 92, 104, 135, 138, 143, 151, 170, 174, 176, 177, 184, "…", 3488, 3520, 3520, 3541, 3542], "ζ = 1/2": [72, 72, 86, 86, 121, 121, 128, 128, 147, 147, 164, 164, 166, 166, 184, 184, 199, 199, 210, 210, 220, 220, 256, 256, 266, 266, 272, 272, 292, 292, "…", 3387, 3387, 3460, 3460, 3471, 3471, 3521, 3521, 3541, 3541]}}, "density_of_states": {"bin_width_cm-1": 200, "percent_of_modes": [13, 20, 19, 9, 7, 12, 1, 0, 3, 0, 0, 0, 0, 0, 3, 3, 3, 6]}, "mean_frequency_cm-1": 1011, "mean_frequency_by_element_cm-1": {"Li": 430, "Sn": 194, "O": 419, "H": 1682}, "debye_temperature_of_the_mean_frequency_K": 1939, "widest_gap_cm-1": 1330, "branch_groups": [{"branches": 42, "range_cm-1": [0, 403], "kinetic_energy_percent": {"O": 75, "Sn": 12}}, {"branches": 24, "range_cm-1": [417, 582], "kinetic_energy_percent": {"O": 56, "Li": 35}}, {"branches": 12, "range_cm-1": [668, 815], "kinetic_energy_percent": {"H": 94}}, {"branches": 4, "range_cm-1": [830, 882], "kinetic_energy_percent": {"H": 93}}, {"branches": 4, "range_cm-1": [941, 989], "kinetic_energy_percent": {"H": 94}}, {"branches": 4, "range_cm-1": [1006, 1047], "kinetic_energy_percent": {"H": 94}}, {"branches": 12, "range_cm-1": [1055, 1219], "kinetic_energy_percent": {"H": 96}}, {"branches": 4, "range_cm-1": [1598, 1616], "kinetic_energy_percent": {"H": 94}}, {"branches": 8, "range_cm-1": [2946, 3117], "kinetic_energy_percent": {"H": 93}}, {"branches": 4, "range_cm-1": [3368, 3400], "kinetic_energy_percent": {"H": 94}}, {"branches": 4, "range_cm-1": [3454, 3504], "kinetic_energy_percent": {"H": 94}}, {"branches": 4, "range_cm-1": [3517, 3546], "kinetic_energy_percent": {"H": 94}}], "zero_point_energy_meV_per_atom": 188.0, "vibrational_free_energy_meV_per_atom": {"50 K": 188, "100 K": 187, "200 K": 182, "298 K": 173, "600 K": 122, "1000 K": 12}, "vibrational_entropy_J_per_K_mol_atoms": {"50 K": 0.6, "100 K": 2.4, "200 K": 6.8, "298 K": 11.0, "600 K": 21.4, "1000 K": 31.1}, "isochoric_heat_capacity_J_per_K_mol_atoms": {"50 K": 1.3, "100 K": 4.1, "200 K": 8.9, "298 K": 12.2, "600 K": 17.4, "1000 K": 20.2}, "isochoric_specific_heat_at_298_K_J_per_g_K": 0.946, "mean_on_site_force_constant_N_per_m": {"Li": 84, "Sn": 457, "O": 406, "H": 242}, "rms_displacement_along_one_axis_at_298_K_Å": {"Li": 0.12, "Sn": 0.087, "O": 0.111, "H": 0.156}, "rms_displacement_along_one_axis_at_0_K_Å": {"Li": 0.082, "Sn": 0.036, "O": 0.064, "H": 0.128}, "rms_displacement_by_axis_at_298_K_Å": {"Li": {"a": 0.116, "b": 0.128, "c": 0.116}, "Sn": {"a": 0.081, "b": 0.092, "c": 0.087}, "O": {"a": 0.108, "b": 0.113, "c": 0.112}, "H": {"a": 0.158, "b": 0.151, "c": 0.16}}}, "ground_state": {"method": "r²SCAN+rVV10", "program": "dft", "energy_above_hull_meV_per_atom": 0, "magnetic_order": "none"}, "notes_on_the_results": {"notes": ["The zone's boundary is listed only where a wave doubles the cell. The softest mode there has 46% of its kinetic energy on O and 46% on Sn, and moves the atoms mostly along c.", "The displacements are rough, since they rest on long waves that slide layers, chains or molecules past one another."]}, "run_times": {"this_property": ["r²SCAN+rVV10 single point, 294 runs: from 6 s (42 atoms, 32 k-points) to 26 s (84 atoms, 16 k-points) on 16 vCPUs, summing to 63 min.", "r²SCAN DFPT permittivity and Born charges with their ground state (42 atoms, 32 k-points, further k-points of its own for the field's response): 17 s on 16 vCPUs (AMD EPYC).", "phonopy, phonon spectrum and thermal properties from given force constants (42 atoms): 20 s on 4 vCPUs (AMD EPYC).", "phonopy, phonon density of states from given force constants (42 atoms): 8 s on 4 vCPUs (AMD EPYC).", "phonopy, phonon dispersion from given force constants (42 atoms): 2 s on 4 vCPUs (AMD EPYC).", "Together these used 17 vCPU-hours."]}}